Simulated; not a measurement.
{"formula": "WMo3Se2S6", "space_group": "P3m1", "property": "band gap", "method": {"name": "HSE06, without phonons or spin–orbit coupling, but for the values that name the coupling", "program": "dft", "known_error": "In our tests on 150 semiconductors to which it gave 1 to 4 eV, HSE06 missed the measured gap by 0.3 eV on average, and was up to about 1 eV too narrow in ionic ones."}, "notes": ["The change that spin–orbit coupling makes to the gap is from HSE06 made self-consistent with it."], "structure": {"cell": {"a": 3.203, "c": 25.244}, "sites": [["W", "1a", 0, 0, 0], ["Mo", "1a", 0, 0, 0.4912], ["Mo", "1b", "1/3", "2/3", 0.2458], ["Mo", "1b", "1/3", "2/3", 0.7452], ["Se", "1a", 0, 0, 0.6781], ["Se", "1a", 0, 0, 0.8123], ["S", "1a", 0, 0, 0.1846], ["S", "1a", 0, 0, 0.3071], ["S", "1b", "1/3", "2/3", 0.0615], ["S", "1b", "1/3", "2/3", 0.4299], ["S", "1b", "1/3", "2/3", 0.5524], ["S", "1b", "1/3", "2/3", 0.9385]], "relaxed_in": "r²SCAN+rVV10", "starting_structure": "a calculated one from the Alexandria database"}, "values": {"band_gap_eV": 1.16, "gap_type": "indirect", "valence_top_at": "Γ", "conduction_bottom_at": "K", "least_direct_gap_eV": 1.26, "least_direct_gap_at": "K", "band_gap_with_spin_orbit_eV": 1.12, "gap_type_with_spin_orbit": "direct, or nearly so", "least_direct_gap_with_spin_orbit_eV": 1.12}, "ground_state": {"method": "r²SCAN+rVV10", "program": "dft", "energy_above_hull_meV_per_atom": 10, "band_gap_eV": 0.82, "band_gap_with_spin_orbit_eV": 0.8, "magnetic_order": "none"}, "run_times": {"this_property": ["HSE06 single point with band energies, 2 runs (12 atoms): 25 s (25 k-points, bands at 1 k-point) and 84 s (144 k-points, bands at 4 k-points) on 16 vCPUs (AMD EPYC).", "HSE06 single point (12 atoms, 144 k-points): 2.5 min on 16 vCPUs (AMD EPYC).", "HSE06+SOC single point with band energies (12 atoms, 25 k-points, bands at 1 k-point): 95 s on 16 vCPUs (AMD EPYC).", "Together these used 94 vCPU-minutes."]}}